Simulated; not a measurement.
{"formula": "CoAuS2", "space_group": "R-3m", "property": "surface energy and band edges", "of": {"face": "(0 1 -1 2)", "termination": "S, with CoAu at 0.63 Å beneath it as cut"}, "method": {"name": "r²SCAN on a slab, with HSE06 for the band edges that are marked so", "program": "dft", "known_error": "In our tests on ten faces, ionisation energies were on average 0.4 eV off in HSE06 and 0.8 in r²SCAN, and up to 1.1 and 1.7 too low (MgO), and seven faces' affinities 0.3 and 0.4 eV off on average, and up to 0.9 and 1.2; the surface energy is untested."}, "notes": ["The slab has no spin, so any moment that Co would take up at the face is left out.", "The cut breaks 8.3 Co–S (2.25 Å) bonds per nm², for the two new faces together.", "The slab is bare and stoichiometric. A learned potential (PET-OMat) chose its cut and starting positions, from which r²SCAN relaxed it, with its middle held. A reconstruction may have been missed.", "The remaining notes are on the crystal's structure and ground state.", "With spin–orbit coupling a gap in r²SCAN is usually too narrow, so it needn't be nearer the real one than the gap without."], "caution": "Some of these results are doubtful; see the notes after them.", "structure": {"cell": {"a": 3.358, "c": 20.705}, "sites": [["Co", "3a", 0, 0, 0], ["Au", "3b", 0, 0, 0.5], ["S", "6c", 0, 0, 0.3883]], "relaxed_in": "r²SCAN", "starting_structure": "a calculated one from the Open Quantum Materials Database", "slab": {"atoms": 32, "thickness_A": 22.4, "surface_cell": {"a": 3.36, "b": 7.17, "gamma": 90.0}}}, "values": {"surface_energy_J_per_m2": 0.62, "ionisation_energy_eV": 5.64, "electron_affinity_eV": 5.07, "ionisation_energy_hse06_eV": 5.91, "electron_affinity_hse06_eV": 4.62, "gap_at_face_eV": 0.57, "tensile_surface_stress_averaged_over_directions_N_per_m": 0.3, "outer_atoms_move_out_from_slab_middle_A": {"S": -0.12}}, "ground_state": {"method": "r²SCAN", "program": "dft", "energy_above_hull_meV_per_atom": 0, "magnetic_order": "none"}, "notes_on_the_results": {"notes": ["The band edges in HSE06 rest on its gap for the crystal, of 1.29 eV. If this gap lies between the filled and the empty d levels of Co, HSE06 may overstate it, since in pyrite it sets such levels over 1 eV farther apart than GW does (Zhang and Jiang, 2021, Front. Chem. 9, 747972).", "The values leave out spin–orbit coupling, which takes the crystal's gap from 0.57 to 0.47 eV, and can move both band edges.", "The remaining notes are on the crystal's structure and ground state.", "At its size, the gap in r²SCAN is typically 20 to 40% too narrow, by our tests, and can be under half the real one."]}, "run_times": {"this_property": ["The learned potential PET-OMat, first guess at the structure, which DFT may not use (4 atoms): 6 s on 4 vCPUs (AMD EPYC).", "The learned potential PET-OMat, screening and relaxations of candidate slabs, 3 runs (at most 128 atoms): from 26 s (1 face) to 3.0 min (12 faces) on 16 vCPUs (AMD EPYC), summing to 4.4 min.", "r²SCAN relaxation in a fixed cell, 6 runs (cell with vacuum): from 24 s (28 atoms, 16 k-points, 4 steps) to 1.7 min (80 atoms, 14 k-points, 4 steps) on 16 vCPUs (Intel Xeon), summing to 5.2 min.", "r²SCAN single point, 9 runs (cell with vacuum): from 7 s (28 atoms, 20 k-points) to 4.4 min (40 atoms, 119 k-points) on 16 vCPUs, summing to 10 min.", "r²SCAN single point, 7 runs: from 19 s (4 atoms, 468 k-points) to 2.1 min (4 atoms, 3,332 k-points) on 4 vCPUs (Intel Xeon), summing to 5.2 min.", "r²SCAN single point with band energies, 3 runs (cell with vacuum): from 18 s (32 atoms, 36 k-points, bands at 28 k-points) to 4.0 min (80 atoms, 18 k-points, bands at 23 k-points) on 16 vCPUs, summing to 5.2 min.", "r²SCAN single point with band energies, 2 runs (4 atoms, bands at 1 k-point): 5 s (256 k-points) and 6 s (432 k-points) on 4 vCPUs (Intel Xeon).", "HSE06 single point with band energies (4 atoms, 256 k-points, bands at 3 k-points): 20 s on 16 vCPUs (AMD EPYC).", "HSE06 single point, 3 runs (cell with vacuum): from 25 s (24 atoms, 15 k-points) to 72 s (56 atoms, 5 k-points) on 16 vCPUs, summing to 2.7 min.", "Together these used 7.8 vCPU-hours.", "These runs were for 4 cuts of its faces together."]}}